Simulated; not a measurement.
{"material": "amorphous Si₆₆B₂₇Ba₇ oxynitride with 19% N", "nominal_atomic_percent": {"B": 10.23, "Ba": 2.65, "N": 11.8, "O": 50.31, "Si": 25.01}, "how_its_cells_were_made": "The learned potential PET-MAD-S 1.6 cooled 6 melts of about 100 atoms (starting temperature 3900 to 4500 K) at 110 to 120 K/ps, with its pressure corrected to DFT's, to 45% of their starting temperature, and then to 300 K in a few ps. VASP, in r²SCAN+rVV10 without spin, then relaxed each glass's atoms and volume at 0 K. Springs kept the hot anions from pairing. So fast a quench leaves more disorder than a real glass has, and the composition may really crystallise or unmix.", "cell": "Number 2 of 6. One cell's values scatter about the glass's.", "atoms_in_the_cell": {"B": 10, "Ba": 3, "N": 12, "O": 50, "Si": 25}, "structure": {"method": "A learned potential's quench, last relaxed in r²SCAN+rVV10 by our DFT code.", "cubic_cell_side_angstrom": 11.214, "positions_angstrom": {"B": [[5.46, 8.45, 5.34], [1.92, 10.69, 3.72], [3.98, 1.5, 6.96], [10.52, 1.49, 8.5], [0.96, 0.28, 1.46], [8.47, 9.13, 9.72], [1.84, 10.9, 10.51], [7.01, 8.71, 3.16], [2.25, 6.9, 9.95], [3.97, 0.52, 4.76]], "Ba": [[3.22, 2.31, 2.06], [7.1, 0.27, 4.78], [3.0, 9.37, 7.13]], "N": [[0.14, 1.55, 1.21], [4.18, 7.98, 5.06], [6.87, 7.58, 2.22], [7.69, 8.78, 8.64], [0.77, 7.07, 6.07], [10.38, 1.34, 9.91], [5.31, 8.75, 0.27], [1.74, 0.28, 2.62], [1.86, 1.33, 10.41], [7.62, 9.92, 2.77], [9.77, 9.86, 9.69], [2.17, 7.19, 8.58]], "O": [[4.5, 0.57, 6.11], [10.1, 8.83, 4.98], [5.03, 5.89, 3.5], [10.69, 0.4, 7.72], [1.28, 10.37, 9.24], [7.35, 6.67, 11.1], [9.04, 0.1, 0.79], [11.06, 5.56, 8.42], [11.19, 9.15, 7.41], [9.05, 4.62, 6.77], [3.08, 7.52, 10.84], [6.77, 11.13, 7.5], [10.41, 2.76, 7.97], [3.68, 1.12, 8.25], [3.2, 10.4, 10.65], [6.93, 4.68, 2.1], [8.05, 9.07, 11.09], [1.02, 10.6, 0.42], [5.09, 9.78, 8.95], [9.51, 0.64, 3.14], [7.99, 2.1, 7.22], [2.46, 6.07, 4.05], [6.54, 8.69, 4.49], [9.79, 2.69, 5.39], [4.16, 2.58, 10.47], [6.18, 2.15, 9.07], [10.29, 9.46, 2.36], [3.66, 2.74, 6.46], [1.46, 5.91, 10.56], [2.18, 5.04, 6.8], [0.24, 3.67, 10.59], [7.99, 0.63, 9.68], [5.71, 8.94, 6.65], [0.12, 4.9, 4.68], [9.47, 7.19, 6.95], [10.04, 5.94, 10.84], [5.5, 0.29, 10.94], [1.16, 2.83, 5.88], [8.39, 5.73, 8.91], [1.19, 9.55, 4.06], [2.19, 3.19, 8.52], [8.15, 4.18, 10.99], [8.88, 2.86, 1.92], [0.18, 7.23, 3.42], [2.8, 11.02, 4.78], [4.99, 6.14, 0.94], [3.55, 7.77, 2.31], [4.66, 1.05, 3.77], [0.01, 2.73, 3.37], [6.42, 2.51, 0.66]], "Si": [[6.03, 6.05, 2.23], [11.2, 3.31, 4.85], [1.41, 6.3, 7.47], [11.05, 8.81, 3.62], [6.42, 9.52, 7.99], [7.26, 1.17, 8.37], [2.97, 2.06, 9.42], [2.27, 3.45, 6.92], [9.26, 3.03, 6.87], [5.64, 1.86, 10.59], [10.18, 1.94, 2.38], [9.33, 0.11, 10.44], [0.1, 5.21, 10.16], [7.61, 3.54, 1.16], [9.45, 5.82, 7.75], [0.37, 2.05, 10.84], [4.75, 10.09, 10.53], [10.63, 8.12, 6.33], [0.94, 6.3, 4.52], [9.03, 10.51, 2.22], [6.92, 8.13, 0.55], [4.16, 7.56, 0.81], [3.81, 7.01, 3.77], [8.45, 5.69, 10.52], [11.02, 10.22, 8.61]]}}, "density": {"method": "The volume that VASP's r²SCAN+rVV10 gave after the learned potential's quench.", "known_error": "It was 4% from the measured density (root mean square) in 45 oxide glasses and dense films.", "g_per_cm3": 2.58}, "thermal_conductivity": {"method": "Calculated by the harmonic theory of Allen and Feldman, in r²SCAN+rVV10 without spin, by our plane-wave PAW DFT code. That relaxed the cell's atoms again at its volume, to 0.003 eV/Å, and found its force constants by perturbation theory, at 500 eV and Γ. They were interpolated to 4×4×4 wavevectors, with the long-ranged forces of the Born charges. A mode's diffusivity sums its couplings to the others by the heat flux, and we gave that sum's delta function a Gaussian's standard deviation of 1.6 meV, which is four spacings of the lower half of the modes. The modes have Bose–Einstein statistics, and the structure is frozen at every temperature. Anharmonicity, the long free paths of sound waves, any electrons' heat and a film's interfaces are left out.", "known_error": "It usually reads low, and it failed its check on films. For about 55 bulk oxide glasses at room temperature, it gave a median 0.8 of the measured value, and 0.65 to 1.1 for eight in ten. About a quarter of those were measured as diffusivities, which we multiplied by our own heat capacities. For 19 oxide and nitride films the median was 0.8 too, but that range was 0.5 to 1.6, and it predicted the changes between one laboratory's films no better than assuming none. In–Zn and In–Ga–Zn oxides read 0.45 to 0.75, and no oxide of Hf or Zr could be checked. Other temperatures are nearly unchecked, and the cold values can be much lower still, as Si₃N₄'s was at 100 K.", "at_300_k_w_per_m_k": 0.779, "along_x_y_and_z_at_300_k_w_per_m_k": [0.761, 0.752, 0.825], "by_temperature_w_per_m_k": {"100 K": 0.36, "150 K": 0.516, "200 K": 0.629, "250 K": 0.714, "300 K": 0.779, "400 K": 0.872, "500 K": 0.932, "600 K": 0.972}}, "dielectric_response": {"method": "Perturbation theory in r²SCAN+rVV10 by our DFT code, on a shifted 2×2×2 mesh, with the ions' part from the harmonic modes at Γ. One soft mode can dominate that part in a cell.", "known_error": "These weren't themselves checked against measurements. In 356 oxide cells both constants were a median 2% above those of a method in VASP, whose static constant erred by about 25% against measured oxides. That one was 1.6 to 1.8 times too high for five of nine films with much La or Zr, and only 0.4 to 0.6 of the four highest measured constants, those of Nb₂O₅, SrTa₂O₆, LaLuO₃ and a bismuth borate.", "electronic_dielectric_constant": 2.49, "static_dielectric_constant": 5.87, "mean_born_charges_e": {"B": 2.14, "Ba": 2.55, "N": -2.03, "O": -1.71, "Si": 3.23}}, "run_times": ["r²SCAN+rVV10 relaxation, perturbation theory with a field and Allen–Feldman sums in our DFT code (100 atoms): 413 s on 16 vCPUs (AMD EPYC)."]}